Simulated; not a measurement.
{"series": "Ions by the loss of X from HfH3X, in the gas", "what_changes": "the ligand X", "about": "These values are gathered from the members' own records, and the series may have further members that aren't given here. A pair of members is compared in the methods that have both. The methods disagree on it if two put it in opposite orders, each by more than any stated margin, and it's otherwise too close to tell if one is within that margin. Signs are counted likewise. A percentage is null where the mean size is within the margin. Agreement between methods doesn't show that they're right.", "quantities": [{"quantity": "the threshold at 0 K of dissociative attachment, with the electron on what is lost, in eV", "methods_and_checks": ["A threshold is the least energy that an electron has to bring for the parts at rest, with no barrier or resonance calculated, and a negative one means that the step gives out energy. Single points in PySCF, in a triple-zeta basis with diffuse functions (quadruple zeta for CCSD(T)), on ωB97X-D3(BJ) structures, with a shared spin–orbit shift and, unless the value is vertical, zero-point energy. A member may never have been made. Each ion has the lowest form that any start reached. Other isomers weren't searched for, and may lie lower. Thresholds of attachment aren't checked against measurements."], "members": [{"member": "e⁻ + HfCpH3 → HfH3 + Cp⁻ (X = Cp)", "ωB97M-V": 3.21, "PBE0-D3(BJ)": 3.14, "r²SCAN-D4": 3.09, "B2GP-PLYP-D3(BJ)": 3.28, "CCSD(T)": 3.21}, {"member": "e⁻ + HfH4 → HfH3 + H⁻ (X = H)", "ωB97M-V": 2.63, "PBE0-D3(BJ)": 2.65, "r²SCAN-D4": 2.59, "B2GP-PLYP-D3(BJ)": 2.8, "CCSD(T)": 2.66}, {"member": "e⁻ + HfH3Cl → HfH3 + Cl⁻ (X = Cl)", "ωB97M-V": 2.03, "PBE0-D3(BJ)": 2.02, "r²SCAN-D4": 2.04, "B2GP-PLYP-D3(BJ)": 2.13, "CCSD(T)": 2.08}, {"member": "e⁻ + HfH3(SH) → HfH3 + SH⁻ (X = SH, sulfanyl)", "ωB97M-V": 2.07, "PBE0-D3(BJ)": 2.09, "r²SCAN-D4": 2.08, "B2GP-PLYP-D3(BJ)": 2.2, "CCSD(T)": 2.09}], "agreement": {"margin": 0.05, "all methods": {"on_each_member's_sign": {"agree": 4, "disagree": 0}, "on_each_pair's_order": {"agree": 5, "disagree": 0, "too_close_to_tell": 1}}, "PBE0-D3(BJ) against ωB97M-V": {"on_each_member's_sign": {"agree": 4, "disagree": 0}, "on_each_pair's_order": {"agree": 5, "disagree": 0, "too_close_to_tell": 1}, "mean_difference": -0.01, "mean_absolute_difference_as_percent_of_the_mean_size": 1.2, "mean_absolute_difference_in_changes_between_members_as_percent_of_their_mean_size": 7.3}, "r²SCAN-D4 against ωB97M-V": {"on_each_member's_sign": {"agree": 4, "disagree": 0}, "on_each_pair's_order": {"agree": 5, "disagree": 0, "too_close_to_tell": 1}, "mean_difference": -0.035, "mean_absolute_difference_as_percent_of_the_mean_size": 1.8, "mean_absolute_difference_in_changes_between_members_as_percent_of_their_mean_size": 10.7}, "B2GP-PLYP-D3(BJ) against ωB97M-V": {"on_each_member's_sign": {"agree": 4, "disagree": 0}, "on_each_pair's_order": {"agree": 5, "disagree": 0, "too_close_to_tell": 1}, "mean_difference": 0.118, "mean_absolute_difference_as_percent_of_the_mean_size": 4.7, "mean_absolute_difference_in_changes_between_members_as_percent_of_their_mean_size": 8.0}, "CCSD(T) against ωB97M-V": {"on_each_member's_sign": {"agree": 4, "disagree": 0}, "on_each_pair's_order": {"agree": 5, "disagree": 0, "too_close_to_tell": 1}, "mean_difference": 0.025, "mean_absolute_difference_as_percent_of_the_mean_size": 1.0, "mean_absolute_difference_in_changes_between_members_as_percent_of_their_mean_size": 3.9}}}, {"quantity": "the threshold at 0 K of dissociative ionisation, in eV", "methods_and_checks": ["A threshold is the least energy that an electron has to bring for the parts at rest, with no barrier or resonance calculated, and a negative one means that the step gives out energy. Single points in PySCF, in a triple-zeta basis with diffuse functions (quadruple zeta for CCSD(T)), on ωB97X-D3(BJ) structures, with a shared spin–orbit shift and, unless the value is vertical, zero-point energy. A member may never have been made. Each ion has the lowest form that any start reached. Other isomers weren't searched for, and may lie lower. The check that follows covers only the members that are marked as within it. On 16 measured thresholds of dissociative ionisation (of halomethanes, three hydrides and three carbonyls), ωB97M-V is off by a mean of 0.25 eV (2.1%), which passes the limit of 3% that was set beforehand, as do its trends."], "members": [{"member": "e⁻ + HfCpH3 → HfH3⁺ + Cp + 2 e⁻ (X = Cp)", "ωB97M-V": 12.3, "PBE0-D3(BJ)": 12.22, "r²SCAN-D4": 12.23, "B2GP-PLYP-D3(BJ)": 12.43, "CCSD(T)": 12.34}, {"member": "e⁻ + HfH4 → HfH3⁺ + H + 2 e⁻ (X = H)", "ωB97M-V": 10.7, "PBE0-D3(BJ)": 10.58, "r²SCAN-D4": 10.71, "B2GP-PLYP-D3(BJ)": 10.62, "CCSD(T)": 10.69}, {"member": "e⁻ + HfH3Cl → HfH3⁺ + Cl + 2 e⁻ (X = Cl)", "ωB97M-V": 12.92, "PBE0-D3(BJ)": 12.89, "r²SCAN-D4": 13.06, "B2GP-PLYP-D3(BJ)": 12.95, "CCSD(T)": 12.91}, {"member": "e⁻ + HfH3(SH) → HfH3⁺ + SH + 2 e⁻ (X = SH, sulfanyl)", "ωB97M-V": 11.64, "PBE0-D3(BJ)": 11.63, "r²SCAN-D4": 11.74, "B2GP-PLYP-D3(BJ)": 11.69, "CCSD(T)": 11.65}], "agreement": {"margin": 0.05, "all methods": {"on_each_member's_sign": {"agree": 4, "disagree": 0}, "on_each_pair's_order": {"agree": 6, "disagree": 0}}, "PBE0-D3(BJ) against ωB97M-V": {"on_each_member's_sign": {"agree": 4, "disagree": 0}, "on_each_pair's_order": {"agree": 6, "disagree": 0}, "mean_difference": -0.06, "mean_absolute_difference_as_percent_of_the_mean_size": 0.5, "mean_absolute_difference_in_changes_between_members_as_percent_of_their_mean_size": 5.2}, "r²SCAN-D4 against ωB97M-V": {"on_each_member's_sign": {"agree": 4, "disagree": 0}, "on_each_pair's_order": {"agree": 6, "disagree": 0}, "mean_difference": 0.045, "mean_absolute_difference_as_percent_of_the_mean_size": 0.7, "mean_absolute_difference_in_changes_between_members_as_percent_of_their_mean_size": 9.8}, "B2GP-PLYP-D3(BJ) against ωB97M-V": {"on_each_member's_sign": {"agree": 4, "disagree": 0}, "on_each_pair's_order": {"agree": 6, "disagree": 0}, "mean_difference": 0.0325, "mean_absolute_difference_as_percent_of_the_mean_size": 0.6, "mean_absolute_difference_in_changes_between_members_as_percent_of_their_mean_size": 8.9}, "CCSD(T) against ωB97M-V": {"on_each_member's_sign": {"agree": 4, "disagree": 0}, "on_each_pair's_order": {"agree": 6, "disagree": 0}, "mean_difference": 0.0075, "mean_absolute_difference_as_percent_of_the_mean_size": 0.1, "mean_absolute_difference_in_changes_between_members_as_percent_of_their_mean_size": 2.3}}}, {"quantity": "the threshold at 0 K of dissociative attachment, with the electron on what remains, in eV", "methods_and_checks": ["A threshold is the least energy that an electron has to bring for the parts at rest, with no barrier or resonance calculated, and a negative one means that the step gives out energy. Single points in PySCF, in a triple-zeta basis with diffuse functions (quadruple zeta for CCSD(T)), on ωB97X-D3(BJ) structures, with a shared spin–orbit shift and, unless the value is vertical, zero-point energy. A member may never have been made. Each ion has the lowest form that any start reached. Other isomers weren't searched for, and may lie lower. Thresholds of attachment aren't checked against measurements."], "members": [{"member": "e⁻ + HfCpH3 → HfH3⁻ + Cp (X = Cp)", "note": "The triplet of HfH3⁻ lies too close to its singlet to be sure of its spin. In the reference determinant of CCSD(T), HfH3⁻ is a mixture of spins (⟨S²⟩ is 0.38, against 0.00 for a pure singlet), which makes CCSD(T) less sure.", "ωB97M-V": 4.55, "PBE0-D3(BJ)": 4.36, "r²SCAN-D4": 4.17, "B2GP-PLYP-D3(BJ)": 4.63, "CCSD(T)": 4.39}, {"member": "e⁻ + HfH4 → HfH3⁻ + H (X = H)", "note": "The triplet of HfH3⁻ lies too close to its singlet to be sure of its spin. In the reference determinant of CCSD(T), HfH3⁻ is a mixture of spins (⟨S²⟩ is 0.38, against 0.00 for a pure singlet), which makes CCSD(T) less sure.", "ωB97M-V": 2.95, "PBE0-D3(BJ)": 2.72, "r²SCAN-D4": 2.66, "B2GP-PLYP-D3(BJ)": 2.82, "CCSD(T)": 2.75}, {"member": "e⁻ + HfH3Cl → HfH3⁻ + Cl (X = Cl)", "note": "The triplet of HfH3⁻ lies too close to its singlet to be sure of its spin. In the reference determinant of CCSD(T), HfH3⁻ is a mixture of spins (⟨S²⟩ is 0.38, against 0.00 for a pure singlet), which makes CCSD(T) less sure.", "ωB97M-V": 5.18, "PBE0-D3(BJ)": 5.03, "r²SCAN-D4": 5.0, "B2GP-PLYP-D3(BJ)": 5.14, "CCSD(T)": 4.97}, {"member": "e⁻ + HfH3(SH) → HfH3⁻ + SH (X = SH, sulfanyl)", "note": "The triplet of HfH3⁻ lies too close to its singlet to be sure of its spin. In the reference determinant of CCSD(T), HfH3⁻ is a mixture of spins (⟨S²⟩ is 0.38, against 0.00 for a pure singlet), which makes CCSD(T) less sure.", "ωB97M-V": 3.89, "PBE0-D3(BJ)": 3.77, "r²SCAN-D4": 3.68, "B2GP-PLYP-D3(BJ)": 3.88, "CCSD(T)": 3.7}], "agreement": {"margin": 0.05, "all methods": {"on_each_member's_sign": {"agree": 4, "disagree": 0}, "on_each_pair's_order": {"agree": 6, "disagree": 0}}, "PBE0-D3(BJ) against ωB97M-V": {"on_each_member's_sign": {"agree": 4, "disagree": 0}, "on_each_pair's_order": {"agree": 6, "disagree": 0}, "mean_difference": -0.172, "mean_absolute_difference_as_percent_of_the_mean_size": 4.2, "mean_absolute_difference_in_changes_between_members_as_percent_of_their_mean_size": 5.0}, "r²SCAN-D4 against ωB97M-V": {"on_each_member's_sign": {"agree": 4, "disagree": 0}, "on_each_pair's_order": {"agree": 6, "disagree": 0}, "mean_difference": -0.265, "mean_absolute_difference_as_percent_of_the_mean_size": 6.4, "mean_absolute_difference_in_changes_between_members_as_percent_of_their_mean_size": 9.3}, "B2GP-PLYP-D3(BJ) against ωB97M-V": {"on_each_member's_sign": {"agree": 4, "disagree": 0}, "on_each_pair's_order": {"agree": 6, "disagree": 0}, "mean_difference": -0.025, "mean_absolute_difference_as_percent_of_the_mean_size": 1.6, "mean_absolute_difference_in_changes_between_members_as_percent_of_their_mean_size": 9.0}, "CCSD(T) against ωB97M-V": {"on_each_member's_sign": {"agree": 4, "disagree": 0}, "on_each_pair's_order": {"agree": 6, "disagree": 0}, "mean_difference": -0.19, "mean_absolute_difference_as_percent_of_the_mean_size": 4.6, "mean_absolute_difference_in_changes_between_members_as_percent_of_their_mean_size": 2.2}}}]}